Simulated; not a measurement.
{"material": "amorphous SiO₂/largely crystalline HfO₂ with an oxide layer of 75% Sn and 25% Tc", "family": "dipole layers between amorphous silica and largely crystalline hafnia", "design": {"dopant": "Tc", "codopant": "Sn", "share": 75}, "added_cations_1e14_per_cm2": {"Sn": 5.44, "Tc": 1.81}, "method": "Learned potentials made this structure. NEP89 quenched the two films, and PET-MAD relaxed them, and then, with every mass set to 25 u, melted the middle of the stack at 5000 K, held it at 3200 K for 4.5 ps, cooled it to 1400 K in 9 ps and then to 100 K, and relaxed it. r²SCAN at 500 eV (PAW, Γ point, dipole correction) then relaxed it for up to 12 steps, towards 0.12 eV/Å. Atoms tagged 0 stayed where the potentials put them, and those tagged 2 moved as one body. The undoped stacks' and crystalline oxides' values were calculated beforehand in the DFT code, with the same PAW files. A threshold shift is the vacuum step of a blank, which is the same stack with a layer of HfO₂, less this stack's. In trials with Tc alone, no chain of bonds joined the silica to the hafnia in 8 of 11 cells. The shift of such a cell is that of two separate faces with the oxide between them, and not of a bonded gate stack.", "check_against_measurements": "This method missed its check: for six elements, differences between mean shifts were 0.32 V off, where 0.25 was allowed and predicting no change gives 0.44. That supports a large change's direction, and not its size. The other quantities are unchecked. No measured shift was compared for Sn. No measured shift was compared for Tc.", "limits": "There is no silicon channel, gate metal or fixed charge, and the layer was put at the interface by hand. The potentials have no explicit long-range electrostatics. PET-MAD's energies favour large dipoles more than r²SCAN's do, so it probably exaggerates differences between layers. The slab's free faces can set its gap. The melt's height is fixed by an assumed volume for each oxide, which the added thickness mostly repeats.", "note": "This is one small glass. Its step scatters from glass to glass by 0.6 to 1.2 V, depending on the layer, so only the mean of many is a prediction. A state's shares are as the DFT code divides it among the atoms, and another division would give other shares.", "zero_of_the_shifts": "The blank only adds HfO₂ to HfO₂, which should shift nothing, yet its vacuum step lies 0.26 ± 0.05 V from that of the stack with no layer, for an unknown cause. So the zero of these shifts is unsure by about that much, and those from the blank were mostly more negative than the measured ones.", "threshold_shift_of_all_cells_V": {"mean": 0.016, "standard_error": 0.079, "cells": 110, "mean_from_the_stack_with_no_layer": 0.303}, "r2SCAN": {"vacuum_step_hafnia_less_silica_eV": -1.396, "slab_gap_eV": 1.961, "highest_filled_state_shares": {"O": 0.96, "Si": 0.01, "Hf": 0.02, "Sn": 0.01, "Tc": 0.0}, "lowest_empty_state_shares": {"O": 0.49, "Si": 0.0, "Hf": 0.02, "Sn": 0.01, "Tc": 0.48}, "threshold_shift_V": -0.28, "largest_force_left_eV_per_angstrom": 0.111, "dopants": {"Sn": {"effective_coordination_number": 4.9, "oxygen_bond_angstrom": 2.015, "share_of_its_oxygens_on_Si": 0.32, "share_of_its_oxygens_on_Hf": 0.64}, "Tc": {"effective_coordination_number": 3.91, "oxygen_bond_angstrom": 1.713, "share_of_its_oxygens_on_Si": 0.0, "share_of_its_oxygens_on_Hf": 0.5}}, "Si_O_Si_bridges": 43, "oxygens_on_one_Si": 10, "O_O_bonds": 0}, "structure_from_the_learned_potentials": {"cell_angstrom": [10.5, 10.5, 30.0], "elements": "O O O O Si O O Si Si Si O O Si O O O O Si Si O O O O O Si Si O Si O O O O O Si Si Si O Si Si Si Si O O O O O O Si O O O O O O O O O O Si Si Si O O Si O O Si O O O Si O O O Hf O O Hf O O O Hf O O Hf O Hf Hf O O O O Hf Hf Hf O O O Hf Hf O O O O O O O Hf Hf Hf Hf O O Hf Hf O O O O Hf O O Hf Hf O Hf O Hf O O O Hf O O O O O O Hf O O O O O O O O O O O Sn Sn O O O O O O O O Sn Sn Tc O O Sn Tc O O O Sn", "tags": "010010111110011101101110100110101000000001110010011010100001000001101110212112121222212221121112211222222211111112221111121121121212121222221211111111111111111111111111111", "positions_angstrom": [[6.782, 2.084, 7.539], [10.164, 8.319, 10.41], [2.41, 1.189, 8.336], [6.141, 0.869, 5.299], [0.741, 9.358, 13.876], [6.708, 7.78, 6.567], [5.637, 7.369, 12.148], [0.015, 0.844, 11.614], [10.36, 5.198, 9.848], [6.647, 8.645, 12.081], [2.302, 3.34, 12.062], [4.824, 8.987, 5.42], [7.979, 6.825, 6.985], [4.785, 2.199, 11.986], [4.733, 6.126, 9.94], [0.399, 4.734, 13.243], [10.348, 5.186, 8.221], [2.493, 0.351, 9.746], [8.782, 7.565, 9.944], [9.706, 1.882, 7.941], [1.446, 0.842, 10.844], [7.405, 8.733, 13.527], [1.18, 5.929, 10.436], [5.014, 4.557, 7.736], [5.228, 0.851, 11.139], [10.426, 5.354, 6.605], [1.465, 5.712, 6.153], [0.685, 3.58, 12.149], [2.137, 9.279, 9.397], [2.702, 5.34, 8.431], [10.486, 3.802, 10.661], [10.083, 3.88, 6.049], [9.072, 0.387, 17.38], [9.359, 0.531, 8.776], [7.016, 2.098, 5.926], [4.957, 0.007, 6.027], [5.346, 5.989, 5.477], [6.513, 0.741, 8.396], [1.21, 9.049, 8.059], [5.143, 7.518, 6.087], [9.977, 2.309, 6.395], [7.6, 8.306, 10.789], [10.406, 10.113, 12.675], [8.791, 6.659, 14.049], [9.336, 6.486, 6.11], [7.905, 10.429, 8.414], [3.91, 0.265, 10.437], [2.366, 6.455, 7.304], [0.948, 1.643, 6.06], [5.932, 10.115, 11.93], [6.183, 1.24, 9.891], [7.331, 5.355, 7.175], [3.147, 7.43, 11.72], [8.602, 1.874, 5.586], [3.938, 3.606, 9.993], [1.222, 7.476, 7.849], [6.362, 3.542, 5.526], [3.753, 7.246, 6.95], [2.174, 0.802, 6.74], [4.441, 6.478, 11.522], [5.979, 4.816, 6.456], [10.334, 9.829, 8.335], [5.356, 10.391, 7.625], [4.13, 4.898, 9.052], [1.809, 9.721, 6.712], [8.419, 8.372, 16.177], [3.844, 3.516, 11.624], [3.577, 0.885, 5.919], [9.434, 0.788, 10.39], [4.357, 4.968, 12.214], [7.798, 7.704, 14.732], [8.545, 7.534, 8.305], [7.544, 5.48, 22.874], [9.317, 1.92, 20.968], [2.292, 6.599, 23.171], [2.707, 7.223, 18.629], [5.978, 4.23, 20.924], [9.294, 1.348, 23.172], [4.323, 5.556, 15.536], [7.542, 8.006, 22.682], [1.39, 1.918, 18.745], [4.042, 4.016, 24.271], [4.034, 2.759, 22.688], [5.792, 7.972, 24.634], [2.292, 1.35, 23.172], [5.87, 7.108, 20.826], [5.794, 6.598, 23.166], [4.041, 9.265, 24.269], [2.295, 5.165, 24.701], [2.24, 1.347, 21.053], [1.972, 9.099, 20.455], [0.539, 8.006, 22.685], [5.671, 0.569, 18.905], [2.443, 0.187, 19.336], [4.208, 3.331, 20.728], [5.795, 5.164, 24.695], [0.54, 2.756, 22.69], [4.577, 2.921, 16.045], [3.165, 6.843, 16.705], [5.793, 1.348, 23.171], [9.293, 2.72, 24.643], [2.29, 7.972, 24.64], [5.792, 10.412, 24.698], [2.293, 10.414, 24.699], [4.042, 0.233, 22.879], [7.542, 2.756, 22.687], [9.29, 6.886, 21.094], [9.332, 5.392, 18.344], [6.092, 5.605, 19.378], [0.676, 2.665, 20.515], [3.832, 7.836, 20.221], [4.238, 9.732, 19.781], [4.104, 5.253, 19.714], [0.542, 9.261, 24.27], [7.543, 9.26, 24.268], [9.293, 10.411, 24.699], [4.211, 2.385, 18.986], [2.156, 6.69, 21.034], [6.443, 7.127, 15.46], [7.483, 2.782, 20.513], [6.851, 9.797, 19.983], [7.543, 0.231, 22.881], [1.988, 5.373, 19.346], [7.731, 8.22, 20.494], [9.292, 7.969, 24.637], [9.979, 9.153, 17.398], [2.264, 3.947, 20.805], [7.544, 4.014, 24.267], [2.521, 4.546, 17.576], [9.291, 5.163, 24.697], [9.56, 5.468, 16.422], [0.543, 4.013, 24.274], [5.086, 7.141, 18.187], [5.791, 2.724, 24.639], [7.156, 1.902, 18.792], [0.543, 0.23, 22.88], [0.544, 5.478, 22.881], [2.291, 2.723, 24.644], [9.294, 6.597, 23.168], [4.034, 8.008, 22.685], [9.527, 9.015, 19.49], [4.042, 5.482, 22.88], [7.676, 7.058, 18.684], [0.168, 4.393, 19.547], [9.312, 3.252, 17.754], [0.269, 6.796, 18.729], [10.474, 2.17, 12.534], [7.898, 4.58, 19.547], [6.297, 4.781, 17.358], [1.336, 9.765, 17.775], [1.244, 7.606, 11.358], [2.869, 2.569, 17.385], [9.002, 5.987, 10.327], [5.735, 1.67, 21.013], [6.528, 4.277, 14.5], [7.143, 2.307, 16.17], [2.22, 9.981, 14.01], [2.001, 1.698, 15.852], [3.585, 8.613, 16.132], [9.639, 2.136, 15.34], [0.43, 7.887, 20.512], [10.491, 5.962, 14.714], [8.714, 2.018, 16.722], [0.729, 7.788, 13.292], [6.214, 10.004, 17.326], [6.513, 8.119, 17.189], [5.538, 4.351, 15.833], [0.216, 9.354, 15.423], [1.536, 6.6, 15.703], [3.625, 0.549, 17.602], [2.498, 10.269, 15.997]]}, "structure_after_r2SCAN": {"cell_angstrom": [10.5, 10.5, 30.0], "elements": "O O O O Si O O Si Si Si O O Si O O O O Si Si O O O O O Si Si O Si O O O O O Si Si Si O Si Si Si Si O O O O O O Si O O O O O O O O O O Si Si Si O O Si O O Si O O O Si O O O Hf O O Hf O O O Hf O O Hf O Hf Hf O O O O Hf Hf Hf O O O Hf Hf O O O O O O O Hf Hf Hf Hf O O Hf Hf O O O O Hf O O Hf Hf O Hf O Hf O O O Hf O O O O O O Hf O O O O O O O O O O O Sn Sn O O O O O O O O Sn Sn Tc O O Sn Tc O O O Sn", "tags": "010010111110011101101110100110101000000001110010011010100001000001101110212112121222212221121112211222222211111112221111121121121212121222221211111111111111111111111111111", "positions_angstrom": [[6.782, 2.084, 7.539], [10.195, 8.29, 10.313], [2.41, 1.189, 8.336], [6.141, 0.869, 5.299], [0.662, 9.266, 13.638], [6.708, 7.78, 6.567], [5.688, 7.347, 12.102], [-0.059, 0.818, 11.567], [10.36, 5.164, 9.839], [6.649, 8.658, 11.984], [2.322, 3.253, 11.989], [4.824, 8.987, 5.42], [7.979, 6.825, 6.985], [4.821, 2.22, 11.986], [4.777, 6.115, 9.908], [0.431, 4.659, 13.114], [10.348, 5.186, 8.221], [2.474, 0.356, 9.742], [8.799, 7.54, 9.923], [9.706, 1.882, 7.941], [1.362, 0.776, 10.789], [7.432, 8.794, 13.398], [1.191, 5.861, 10.445], [5.014, 4.557, 7.736], [5.219, 0.875, 11.123], [10.426, 5.354, 6.605], [1.465, 5.712, 6.153], [0.708, 3.505, 12.049], [2.157, 9.257, 9.397], [2.702, 5.34, 8.431], [10.506, 3.728, 10.568], [10.083, 3.88, 6.049], [9.012, 0.238, 17.154], [9.359, 0.531, 8.776], [7.016, 2.098, 5.926], [4.957, 0.007, 6.027], [5.346, 5.989, 5.477], [6.513, 0.741, 8.396], [1.21, 9.049, 8.059], [5.143, 7.518, 6.087], [9.977, 2.309, 6.395], [7.61, 8.32, 10.711], [10.24, 10.06, 12.56], [8.783, 6.647, 13.721], [9.336, 6.486, 6.11], [7.905, 10.429, 8.414], [3.869, 0.327, 10.456], [2.366, 6.455, 7.304], [0.948, 1.643, 6.06], [5.893, 10.1, 11.857], [6.16, 1.258, 9.874], [7.331, 5.355, 7.175], [3.214, 7.461, 11.612], [8.602, 1.874, 5.586], [3.954, 3.592, 9.968], [1.222, 7.476, 7.849], [6.362, 3.542, 5.526], [3.753, 7.246, 6.95], [2.174, 0.802, 6.74], [4.483, 6.472, 11.48], [5.979, 4.816, 6.456], [10.334, 9.829, 8.335], [5.356, 10.391, 7.625], [4.13, 4.898, 9.052], [1.809, 9.721, 6.712], [8.394, 8.266, 15.929], [3.858, 3.506, 11.593], [3.577, 0.885, 5.919], [9.351, 0.816, 10.37], [4.329, 4.974, 12.175], [7.799, 7.641, 14.473], [8.545, 7.534, 8.305], [7.416, 5.354, 22.44], [9.202, 1.833, 20.525], [2.164, 6.473, 22.737], [2.623, 7.146, 18.228], [5.853, 4.115, 20.519], [9.166, 1.222, 22.738], [4.312, 5.475, 15.118], [7.414, 7.88, 22.248], [1.307, 1.826, 18.323], [3.914, 3.89, 23.837], [3.906, 2.633, 22.254], [5.665, 7.846, 24.2], [2.164, 1.224, 22.738], [5.751, 6.999, 20.422], [5.666, 6.472, 22.732], [3.914, 9.139, 23.835], [2.167, 5.039, 24.267], [2.119, 1.265, 20.632], [1.879, 8.999, 20.1], [0.411, 7.88, 22.251], [5.56, 0.476, 18.47], [2.356, 0.075, 18.962], [4.079, 3.241, 20.308], [5.668, 5.038, 24.26], [0.412, 2.63, 22.256], [4.518, 2.82, 15.615], [3.201, 6.799, 16.329], [5.666, 1.222, 22.737], [9.165, 2.594, 24.208], [2.162, 7.846, 24.206], [5.664, 10.286, 24.263], [2.166, 10.288, 24.264], [3.914, 0.107, 22.444], [7.414, 2.63, 22.252], [9.182, 6.731, 20.658], [9.204, 5.323, 17.964], [5.979, 5.488, 18.982], [0.559, 2.585, 20.065], [3.716, 7.735, 19.859], [4.139, 9.607, 19.358], [3.988, 5.173, 19.323], [0.414, 9.135, 23.835], [7.415, 9.134, 23.833], [9.166, 10.285, 24.265], [4.159, 2.356, 18.541], [2.026, 6.574, 20.61], [6.438, 7.022, 15.133], [7.364, 2.668, 20.084], [6.725, 9.657, 19.524], [7.415, 0.105, 22.446], [1.89, 5.292, 18.883], [7.624, 8.127, 20.114], [9.164, 7.843, 24.203], [9.939, 8.996, 17.137], [2.138, 3.861, 20.346], [7.416, 3.888, 23.833], [2.471, 4.455, 17.158], [9.164, 5.037, 24.262], [9.502, 5.427, 16.064], [0.415, 3.887, 23.84], [5.017, 6.987, 17.742], [5.664, 2.598, 24.205], [7.064, 1.785, 18.358], [0.415, 0.104, 22.445], [0.417, 5.352, 22.446], [2.164, 2.597, 24.21], [9.167, 6.471, 22.733], [3.906, 7.882, 22.25], [9.438, 8.973, 19.23], [3.914, 5.356, 22.445], [7.569, 6.952, 18.322], [0.07, 4.318, 19.075], [9.109, 3.186, 17.285], [0.122, 6.804, 18.285], [10.473, 2.13, 12.484], [7.781, 4.464, 19.153], [6.243, 4.629, 16.956], [1.291, 9.664, 17.432], [1.346, 7.63, 11.142], [2.788, 2.482, 16.975], [9.016, 5.967, 10.328], [5.614, 1.544, 20.572], [6.515, 4.129, 14.125], [7.048, 2.027, 15.72], [2.144, 9.891, 13.682], [1.969, 1.593, 15.442], [3.606, 8.568, 15.76], [9.59, 1.788, 15.046], [0.327, 7.78, 20.129], [10.476, 5.989, 14.43], [8.59, 1.816, 16.379], [0.705, 7.717, 13.043], [6.113, 9.912, 16.897], [6.449, 8.038, 16.845], [5.487, 4.239, 15.425], [0.182, 9.218, 15.181], [1.523, 6.581, 15.428], [3.566, 0.466, 17.242], [2.445, 10.171, 15.658]]}, "run_times": ["melt and quench of 2 cells with the learned potential PET-MAD, 64 runs (171 atoms): 4,347 to 7,940 s each on 4 vCPUs (AMD EPYC).", "r²SCAN relaxation, 126 runs (171 atoms): 133 to 1,594 s each on 16 vCPUs (AMD EPYC, Intel Xeon).", "HSE06 single point, 4 runs (171 atoms): 742 to 1,314 s each on 16 vCPUs (AMD EPYC)."]}